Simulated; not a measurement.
{"formula": "CaLa2Pd4Ge3", "space_group": "P-4m2", "property": "plasma frequency and Fermi velocity", "method": {"name": "r²SCAN", "program": "The DFT code and BoltzTraP2 26.3.1", "known_error": "In our tests on 28 metals, its plasma frequencies missed the measured ones by 13% in the median and were mostly too high, most of all in the magnets Fe and FeSn, at 1.7 and 2.6 times the measured."}, "notes": ["BoltzTraP2 interpolated the bands from 252 irreducible k-points. The sums over the Fermi surface are at 300 K, without spin–orbit coupling. The plasma frequency is Drude's, unscreened. All electrons are taken to have one mean free path λ, which isn't calculated. Correlations that make electrons heavier are left out."], "structure": {"cell": {"a": 4.349, "c": 10.991}, "sites": [["Ca", "1a", 0, 0, 0], ["La", "2g", 0, 0.5, 0.2734], ["Pd", "1c", 0.5, 0.5, 0.5], ["Pd", "1d", 0, 0, 0.5], ["Pd", "2g", 0, 0.5, 0.846], ["Ge", "1b", 0.5, 0.5, 0], ["Ge", "2g", 0, 0.5, 0.6212]], "relaxed_in": "r²SCAN", "starting_structure": "a calculated one from the Alexandria database"}, "values": {"plasma_frequency_eV": 3.55, "rms_fermi_velocity_1e5_m_per_s": 4.25, "resistivity_times_mean_free_path_1e-16_ohm_m2": 17.3, "lowest_plasma_frequency_eV": 2.86, "highest_plasma_frequency_eV": 3.85, "resistivity_times_mean_free_path_along_best_axis_1e-16_ohm_m2": 14.4, "resistivity_times_mean_free_path_along_worst_axis_1e-16_ohm_m2": 29.5}, "ground_state": {"method": "r²SCAN", "program": "dft", "energy_above_hull_meV_per_atom": 80, "magnetic_order": "none"}, "notes_on_the_results": {"notes": ["The plasma frequency is 3.85 eV in the ab plane and 2.86 along c, with a root mean square of 3.55. On their own k-mesh, these sums have 0.56 states per eV and atom at the Fermi level.", "The resistivity times λ is 14.4 × 10⁻¹⁶ Ω m² in the ab plane and 29.5 along c, with a harmonic mean of 17.3."]}, "run_times": {"this_property": ["r²SCAN single point with band energies (10 atoms, 256 k-points, bands at 50 k-points): 38 s on 4 vCPUs (AMD EPYC).", "r²SCAN single point with band energies, 4 runs (10 atoms, 256 k-points): from 14 s (bands at 105 k-points) to 30 s (bands at 320 k-points) on 16 vCPUs (AMD EPYC), summing to 94 s.", "BoltzTraP2, band interpolation and Boltzmann transport, 3 runs (10 atoms, 7 bands): from 3 s (50 irreducible k-points) to 4 s (252 irreducible k-points) on 4 vCPUs (Intel Xeon), summing to 10 s.", "Together these used 28 vCPU-minutes."]}}